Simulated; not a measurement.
{"formula": "Zn4P6ON12", "space_group": "I-43m", "property": "Bader charges", "method": {"name": "r²SCAN, with Bader's analysis of the density", "program": "our DFT code", "known_error": "In our tests on over 100 crystals, our DFT code's and VASP's mean charges of an element differed by 0.01 e in the median, and by about 0.3 e at most, in perchlorates, where our DFT code's match a calculation with all the electrons."}, "notes": ["A Bader charge is not an oxidation state: in a salt it's usually smaller, and in an alloy it also counts how the atoms share the space.", "Our own script averages the atoms' charges, and gives any maximum of the density on a bond between two like atoms of a non-metal or metalloid to those atoms.", "The remaining notes are on the crystal's structure and ground state.", "The gap in r²SCAN is typically 20 to 30% too narrow, by our tests."], "structure": {"cell": {"a": 8.023}, "sites": [["Zn", "8c", 0.1483, 0.1483, 0.1483], ["P", "12d", 0.25, 0.5, 0], ["O", "2a", 0, 0, 0], ["N", "24g", 0.1374, 0.1374, 0.4015]], "relaxed_in": "r²SCAN", "starting_structure": "a calculated one from the Materials Project"}, "values": {"mean_charges_e": {"Zn": 1.28, "P": 3.65, "O": -1.27, "N": -2.14}, "mean_basin_volumes_Å3": {"Zn": 11.7, "P": 3.3, "O": 16.7, "N": 14.6}}, "ground_state": {"method": "r²SCAN", "program": "our DFT code", "energy_above_hull_meV_per_atom": 0, "magnetic_order": "none"}, "run_times": {"this_property": ["Our DFT code, r²SCAN single point with Bader charges (23 atoms, 6×6×6 k-mesh): 19 s on 4 vCPUs (AMD EPYC)."]}}